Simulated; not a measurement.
{"formula": "Sc3Pd2In3", "space_group": "P-62m", "property": "relaxed structure and formation energy", "method": {"name": "r²SCAN", "program": "dft", "known_error": "On alloys and other crystals with few anions or none in our tests, it missed measured formation enthalpies by 0.05 eV per atom and volumes by 1.5% on average. Its competing phases and elements may have used one too. Put on one zero, their energies agreed within 0.13 meV per atom in nine of ten, but about one magnetic run in fifty ended in another state."}, "notes": ["A learned potential took the relaxation's first steps, and DFT finished it. No distortion of lower symmetry was looked for, except any that an order of spins or orbitals brings, so the crystal may be unstable against one.", "The hull is built from a list of measured and predicted phases of these elements, in the same method. Most of those were relaxed by a learned potential and then loosely by DFT, which in a few left the potential's cell as it was.", "In our tests the cohesive energies of 22 transition metals missed by 0.4 eV per atom on average, and a compound carries its elements' errors in proportion.", "The states at the Fermi level are averaged over about 0.1 eV.", "The formation energy is relative to hcp Sc (ferromagnetic in r²SCAN, unlike the real metal; the moments lower that metal by about 40 meV per Sc atom), fcc Pd (ferromagnetic in r²SCAN, unlike the real metal; the moments lower that metal by about 10 meV per Pd atom) and tetragonal In.", "Our list of phases has no other structure of this formula, so none was compared."], "values": {"formation_energy_eV_per_atom": -0.764, "energy_above_hull_meV_per_atom": 1, "cohesive_energy_eV_per_atom": 4.2, "band_gap_eV": 0.0, "states_at_fermi_level_per_eV_per_atom": 0.56, "unenhanced_sommerfeld_coefficient_mJ_per_K2_per_mol_of_atoms": 1.32, "density_g_per_cm3": 7.08, "volume_Å3_per_atom": 20.28, "magnetic_order": "none", "dimensions_of_bonding": 3, "is_polar": false, "nearest_neighbours_Å": {"Sc–Pd": 2.8, "Pd–In": 2.91}, "neighbours": {"Sc": "4 Pd at 2.80 Å, 6 In (2 at 3.08 and 4 at 3.19 Å) and 2 Sc at 3.37 Å", "Pd": "6 Sc at 2.80 Å and 3 In at 2.91 Å", "In": "2 Pd at 2.91 Å, 4 In (2 at 3.05 and 2 at 3.37 Å) and 6 Sc (2 at 3.08 and 4 at 3.19 Å)"}, "shortest_distances_of_other_pairs_Å": {"Pd–Pd": 3.37}, "lowest_mixture_of_other_formulas": [{"formula": "ScPdIn", "space_group": "P-62m", "share_of_atoms": 0.375, "formation_energy_eV_per_atom": -0.814, "structure_is_by_analogy": true}, {"formula": "Sc5Pd2In4", "space_group": "Pbam", "share_of_atoms": 0.344, "formation_energy_eV_per_atom": -0.746, "structure_is_by_analogy": true}, {"formula": "Sc3Pd2In4", "space_group": "P-6", "share_of_atoms": 0.281, "formation_energy_eV_per_atom": -0.724, "structure_is_by_analogy": true}], "energy_above_that_mixture_meV_per_atom": 1}, "structure": {"cell": {"a": 7.452, "c": 3.374}, "sites": [["Sc", "3f", 0.4179, 0, 0], ["Pd", "2d", "1/3", "2/3", 0.5], ["In", "3g", 0.7638, 0, 0.5]], "relaxed_in": "r²SCAN", "before_relaxation": {"source": "a calculated one from the Open Quantum Materials Database", "space_group": "P-62m", "cell": {"a": 7.507, "c": 3.371}, "sites": [["Sc", "3f", 0.4166, 0, 0], ["Pd", "2d", "1/3", "2/3", 0.5], ["In", "3g", 0.7631, 0, 0.5]]}}, "notes_on_the_results": {"notes": ["The relaxed crystal is itself among the listed phases, one from OQMD.", "No lower state came from starting with parallel or opposed spins."]}, "run_times": {"relaxation_and_ground_state": ["The learned potential PET-MAD, first guess at the structure, which DFT may not use (8 atoms): 13 s on 4 vCPUs (AMD EPYC).", "r²SCAN single point, 11 runs: from 6 s (8 atoms, 275 k-points, light settings) to 34 s (16 atoms, 150 k-points, spin-polarised, light settings) on 4 vCPUs, summing to 2.6 min.", "r²SCAN single point, 3 runs (16 atoms, spin-polarised, light settings): from 28 s to 37 s (both of those: 216 k-points) on 16 vCPUs, summing to 95 s.", "r²SCAN relaxation (8 atoms, 275 k-points, 4 steps): 16 s on 4 vCPUs (AMD EPYC).", "r²SCAN relaxation (8 atoms, 735 k-points, 4 steps): 10 s on 16 vCPUs (AMD EPYC).", "r²SCAN single point with band energies (8 atoms, 324 k-points, bands at 140 k-points): 37 s on 4 vCPUs (AMD EPYC).", "Together these used 43 vCPU-minutes."]}}